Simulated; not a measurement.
{"formula": "SrZn2O3", "space_group": "Immm", "property": "point defect", "of": {"defect": "La on Sr's site"}, "method": {"name": "r²SCAN supercell at one k-point, searched from several starting structures in PBEsol, corrected for its size, and set against HSE06's band edges", "program": "VASP 6.6.1, with our DFT code for the band edges and the permittivity, and pydefect 0.10.1 for the correction", "known_error": "Twenty donors' levels were 0.15 eV from measured ones on average, but the seven deeper than 0.1 eV were 0.4 off and the worst 1.4; formation energies were 0.5 eV off for Schottky and Frenkel pairs, nearly all in halides, and a like calculation of neutral oxygen vacancies was 0.8 eV off."}, "notes": ["Charges from +1 to −1 were calculated, in a supercell of 54 atoms whose images lie 9.6 Å apart. There, at one mean-value k-point, away from Γ, VASP relaxed ten defect structures with PBEsol, and then, with r²SCAN, the best at each charge that the defect held. A relaxation stops, often at its first step in the second functional, once it is predicted to gain under 4 meV more in the first or 8 meV in the second, and that gain is counted. One that runs out of steps may have up to 50 meV left. The size correction (after Kumagai and Oba) uses a static permittivity of 13 to 31 by axis.", "The remaining notes are on the crystal's structure and ground state.", "The gap of an oxide of Zn, Cd, In or tetravalent Sn in r²SCAN is often half the real one."], "caution": "Some of these results are doubtful; see the notes after them.", "values": {"host_band_gap_eV": 2.98, "stable_charges": [1, 0], "transition_levels": [{"charges": "+1/0", "above_valence_band_eV": 2.97, "below_conduction_band_eV": 0.01, "kind": "shallow donor"}], "formation_energy_with_fermi_level_at_valence_band_top_eV": {"+1": -1.73, "0": 1.24}, "formation_energy_with_fermi_level_in_mid_gap_eV": -0.24, "growth_for_these_energies": {"favours_the_defect": "most", "chemical_potentials_from_elements_at_0_K_eV": {"La": -4.33, "Sr": -2.77}, "in_equilibrium_with": ["the phases into which the crystal would decompose, in its place", "solid ZnO from the Materials Project", "solid SrZnO₂ from the Materials Project", "solid La₂O₃ from the Materials Project", "solid Sr₄Zn₅₁ from the Materials Project"]}}, "structure": {"cell": {"a": 3.322, "b": 4.261, "c": 10.433}, "sites": [["Sr", "2a", 0, 0, 0], ["Zn", "4i", 0, 0, 0.3119], ["O", "2c", 0.5, 0.5, 0], ["O", "4j", 0.5, 0, 0.1986]], "relaxed_in": "r²SCAN", "starting_structure": "a calculated one from the Open Quantum Materials Database"}, "ground_state": {"method": "r²SCAN", "program": "our DFT code", "energy_above_hull_meV_per_atom": 33, "magnetic_order": "none"}, "notes_on_the_results": {"notes": ["Aligned by the mean electrostatic potential, HSE06's valence-band top lies 0.88 eV below r²SCAN's, and its conduction-band bottom 0.24 eV above r²SCAN's, whose gap is 1.87 eV with the supercell's settings. Unless it is said below, a deep level stays put while those edges move, so its depth changes by that edge's shift.", "The level (+1/0) is shallow: no deeper state of its electron was found by a search that began in PBEsol, and a hydrogen-like model with a calculated band mass of 0.31 free-electron masses binds it by roughly 0.01 eV.", "At a charge of +1, it has 8 O at 2.56 to 2.61 Å, where Sr had 8 O at 2.66 to 2.70 Å.", "These energies put the crystal 33 meV per atom above its competing phases of other formulas, so it is taken as level with them, which narrows the chemical potentials' range or fixes them.", "Where La has a partly filled d or f shell, its levels are less sure, since r²SCAN misplaces such a shell. At a charge of −1 the extra electrons spread widely from each of the search's usual starting structures that settled in PBEsol, whose conduction band lies too low. So four distorted starting structures were relaxed again at a k-point where that band lies 0.81 eV higher. None gave a settled structure with those electrons localised in the gap. A DX centre isn't ruled out.", "O₂ is taken as no richer than at 1000 K and 1 bar, and all else is at 0 K. With the Fermi level less than 1.73 eV above the valence-band top its energy is below zero, so it would form until it had pushed the Fermi level back.", "Only the nearest neighbours are listed, so longer bonds may be left out. HSE06 often makes so wide a gap too narrow, by a few tenths of an eV or, in the widest, by over 2 eV, so levels may lie further from one edge or both than is given, and one just inside the true gap may be missed. The edges' error also passes into the formation energies of charged states, and of those with a shallow or localised carrier."]}, "run_times": {"this_property": ["Our DFT code, r²SCAN single point (6 atoms, 144 k-points): 5 s on 4 vCPUs (AMD EPYC).", "Our DFT code, HSE06 single point with band energies (6 atoms, 144 k-points, bands at 1 k-point): 15 s on 16 vCPUs (AMD EPYC).", "Our DFT code, r²SCAN single point with band energies (6 atoms, 243 k-points, bands at 4 k-points): 7 s on 4 vCPUs (AMD EPYC).", "Our DFT code, r²SCAN DFPT Γ-point phonons, permittivity and Born charges with their ground state (6 atoms, 200 k-points, further k-points of its own for the field's response): 13 s on 16 vCPUs (AMD EPYC).", "pydefect, finite-size charge corrections, 9 runs: 2 to 3 s each on 4 vCPUs, summing to 24 s.", "Its runs, timed or not, include those on the perfect crystal, and any on an element, but not those behind its hull of competing phases."]}}